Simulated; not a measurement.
{"formula": "MgCu4Al3", "space_group": "P4/mmm", "property": "electric field gradients and quadrupole couplings", "method": {"name": "r²SCAN", "program": "dft", "known_error": "In our tests on 74 crystals, 83 quadrupole couplings of various elements lay typically 10% from the measured ones, and within 25% four times in five, though small ones can be far off."}, "notes": ["The gradients are for atoms at rest. Vzz is the tensor's principal value of largest size. A coupling is the size of eQVzz/h, for the isotope's tabulated quadrupole moment Q (Stone, IAEA, INDC(NDS)-0833, 2021). A site's number counts its element's sites in the structure's order."], "caution": "Some of these results are doubtful; see the notes after them.", "structure": {"cell": {"a": 4.195, "c": 6.061}, "sites": [["Mg", "1a", 0, 0, 0], ["Cu", "4i", 0, 0.5, 0.2608], ["Al", "1b", 0, 0, 0.5], ["Al", "1c", 0.5, 0.5, 0], ["Al", "1d", 0.5, 0.5, 0.5]], "relaxed_in": "r²SCAN", "starting_structure": "a calculated one from the Alexandria database"}, "values": {"sites": {"Mg": {"Vzz_1e21_V_per_m2": -0.09, "asymmetry": 0.0, "isotope": "25Mg", "quadrupole_coupling_size_MHz": 0.426, "highest_NQR_line_MHz": 0.128}, "Cu": {"Vzz_1e21_V_per_m2": -0.43, "asymmetry": 0.21, "Vzz_axis": "at right angles to c", "isotope": "63Cu", "quadrupole_coupling_size_MHz": 2.26, "highest_NQR_line_MHz": 1.14}, "Al1": {"Vzz_1e21_V_per_m2": -0.74, "asymmetry": 0.0, "isotope": "27Al", "quadrupole_coupling_size_MHz": 2.63, "highest_NQR_line_MHz": 0.789}, "Al2": {"Vzz_1e21_V_per_m2": 0.81, "asymmetry": 0.0, "isotope": "27Al", "quadrupole_coupling_size_MHz": 2.86, "highest_NQR_line_MHz": 0.857}, "Al3": {"Vzz_1e21_V_per_m2": 0.36, "asymmetry": 0.0, "isotope": "27Al", "quadrupole_coupling_size_MHz": 1.29, "highest_NQR_line_MHz": 0.388}}}, "ground_state": {"method": "r²SCAN", "program": "dft", "energy_above_hull_meV_per_atom": 58, "magnetic_order": "none"}, "notes_on_the_results": {"notes": ["At Cu, a coarser mesh of k-points changes the gradient by 11%.", "By Löwdin's projections, Cu's d orbitals hold 9.75 electrons, and dxy + dx²−y² − (dxz + dyz)/2 − dz² is −0.02, with z along the axis of Vzz. These counts move charge from anions to cations, so they compare only between sites with like neighbours, and to about 0.03 electron. A positive imbalance makes Vzz more positive, but uneven p orbitals, which aren't counted, often outweigh it.", "At Mg, Al1, Al2 and Al3, a coarser mesh of k-points may change the gradient by up to a quarter, or by 0.04 × 10²¹ V/m² where it is small.", "The remaining notes are on the crystal's structure and ground state.", "The crystal's relaxation began in space group Pmma with 16 atoms in the primitive cell, and ended within 0.03 Å of the higher symmetry of space group P4/mmm."]}, "run_times": {"this_property": ["r²SCAN single point with electric field gradients (8 atoms, 3,528 k-points): 8 s on 16 vCPUs (AMD EPYC).", "r²SCAN single point with electric field gradients (8 atoms, 1,694 k-points): 23 s on 4 vCPUs (Intel Xeon).", "r²SCAN single point (8 atoms, 810 k-points): 17 s on 4 vCPUs (Intel Xeon).", "Together these used 4.8 vCPU-minutes."]}}